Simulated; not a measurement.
{"formula": "MgZnO2", "space_group": "R-3m", "property": "large polarons", "method": {"name": "r²SCAN, by Fröhlich's model and Feynman's solution of it, from the band masses, the Born charges and the vibrations at Γ", "program": "dft", "known_error": "In our tests on six simple semiconductors and halides, the electrons' coupling lay within 20% of the value that follows from measurements in five (listed by Devreese, arXiv:cond-mat/0004497) and was half of it in CuCl (whose measured phonon we took from memory), and holes, edges of d or f bands and compounds of Pb, Bi or Po weren't tested."}, "notes": ["Masses are in electron masses, at the polar phonons' energy from each band edge, and α is the Fröhlich coupling. The model leaves out short-range forces, which can trap a carrier whatever its α.", "Here k is in the reciprocal vectors of the cell that is given.", "The remaining notes are on the crystal's structure and ground state.", "The gap in r²SCAN is typically 20 to 30% too narrow, by our tests."], "structure": {"cell": {"a": 3.001, "c": 14.626}, "sites": [["Mg", "3a", 0, 0, 0], ["Zn", "3b", 0, 0, 0.5], ["O", "6c", 0, 0, 0.2523]], "relaxed_in": "r²SCAN", "starting_structure": "a calculated one from the Alexandria database"}, "values": {"electron_frohlich_coupling": 1.55, "electron_polaron_binding_meV": 117, "electron_polaron_mass_m_e": 0.4, "hole_frohlich_coupling": 3.87, "hole_polaron_binding_meV": 302, "hole_polaron_mass_m_e": 6.0, "mean_longitudinal_polar_phonon_meV": 74}, "ground_state": {"method": "r²SCAN", "program": "dft", "energy_above_hull_meV_per_atom": 50, "magnetic_order": "none"}, "notes_on_the_results": {"notes": ["ε∞ is 3.71 and ε₀ is 15.7, and 1/ε∞ − 1/ε₀, as a mean over directions, is 0.206. The longitudinal polar modes that screen most lie at about 80 meV.", "Electrons, at Γ: the conductivity mass is 0.30, and α uses ⟨√m⟩² = 0.30. Summed over the polar modes, α is 1.55, and with a mean phonon of 74 meV the length √(ħ/2mω) is 13.1 Å. The polaron is bound by 117 meV, and its mass is 0.40.", "Holes, at the zone-boundary point k = (0, 0, 1.5): the conductivity mass is 2.2, and α uses ⟨√m⟩² = 1.9, over 2 bands. Summed over the polar modes, α is 3.87, and with a mean phonon of 74 meV the length √(ħ/2mω) is 5.2 Å. The polaron is bound by 302 meV, and its mass is 6.0. The bands' mixing, which is left out, would make the polaron heavier. By direction and band, the masses run from about 0.48 to 4.4 or more, so one mass stands for them only roughly. So heavy a carrier, with so short a length, may really be a small polaron, which this model doesn't describe. Another valley at a point near k = (0.18, 0.18, 0), 0.11 eV further from the gap, is left out."]}, "run_times": {"this_property": ["r²SCAN DFPT Γ-point phonons, permittivity and Born charges with their ground state (4 atoms, 256 k-points, further k-points of its own for the field's response): 10 s on 4 vCPUs (AMD EPYC).", "r²SCAN single point with band energies, 5 runs (4 atoms, 256 k-points): from 6 s (bands at 56 k-points) to 6 s (bands at 15 k-points) on 4 vCPUs (AMD EPYC), summing to 30 s.", "Together these used 2.7 vCPU-minutes."]}}